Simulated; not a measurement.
{"formula": "BaPtSn2Si", "space_group": "I4mm", "property": "Bader charges", "method": {"name": "r²SCAN, with Bader's analysis of the density", "program": "our DFT code", "known_error": "In our tests on over 100 crystals, our DFT code's and VASP's mean charges of an element differed by 0.01 e in the median, and by about 0.3 e at most, in perchlorates, where our DFT code's match a calculation with all the electrons."}, "notes": ["A Bader charge is not an oxidation state: in a salt it's usually smaller, and in an alloy it also counts how the atoms share the space.", "Our own script averages the atoms' charges, and gives any maximum of the density on a bond between two like atoms of a non-metal or metalloid to those atoms.", "Electrons between the atoms, as in an electride, count as an atom's unless the density has a maximum there.", "The values leave out spin–orbit coupling."], "values": {"mean_charges_e": {"Ba": 1.26, "Pt": -1.45, "Sn": 0.19, "Si": -0.19}, "mean_basin_volumes_Å3": {"Ba": 25.5, "Pt": 27.5, "Sn": 23.9, "Si": 21.4}}, "structure": {"cell": {"a": 4.768, "c": 10.749}, "sites": [["Ba", "2a", 0, 0, 0], ["Pt", "2a", 0, 0, 0.3657], ["Sn", "4b", 0, 0.5, 0.2426], ["Si", "2a", 0, 0, 0.5855]], "relaxed_in": "r²SCAN", "starting_structure": "a calculated one from the Open Quantum Materials Database"}, "ground_state": {"method": "r²SCAN", "program": "our DFT code", "energy_above_hull_meV_per_atom": 48, "magnetic_order": "none"}, "run_times": {"this_property": ["Our DFT code, r²SCAN single point with Bader charges (5 atoms, 864 k-points): 23 s on 4 vCPUs (AMD EPYC)."]}}